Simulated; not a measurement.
{"formula": "Y5RhPd4", "space_group": "P4/mmm", "property": "plasma frequency and Fermi velocity", "method": {"name": "r²SCAN", "program": "The DFT code and BoltzTraP2 26.3.1", "known_error": "In our tests on 28 metals, its plasma frequencies missed the measured ones by 13% in the median and were mostly too high, most of all in the magnets Fe and FeSn, at 1.7 and 2.6 times the measured."}, "notes": ["BoltzTraP2 interpolated the bands from 630 irreducible k-points. The sums over the Fermi surface are at 300 K, without spin–orbit coupling. The plasma frequency is Drude's, unscreened. All electrons are taken to have one mean free path λ, which isn't calculated. Correlations that make electrons heavier are left out."], "values": {"plasma_frequency_eV": 5.38, "rms_fermi_velocity_1e5_m_per_s": 6.42, "resistivity_times_mean_free_path_1e-16_ohm_m2": 11.6, "lowest_plasma_frequency_eV": 4.64, "highest_plasma_frequency_eV": 5.71, "resistivity_times_mean_free_path_along_best_axis_1e-16_ohm_m2": 10.1, "resistivity_times_mean_free_path_along_worst_axis_1e-16_ohm_m2": 16.3}, "structure": {"cell": {"a": 3.48, "c": 17.435}, "sites": [["Y", "1a", 0, 0, 0], ["Y", "2g", 0, 0, 0.2022], ["Y", "2g", 0, 0, 0.4043], ["Rh", "1d", 0.5, 0.5, 0.5], ["Pd", "2h", 0.5, 0.5, 0.1011], ["Pd", "2h", 0.5, 0.5, 0.3022]], "relaxed_in": "r²SCAN", "starting_structure": "a calculated one from the Alexandria database"}, "ground_state": {"method": "r²SCAN", "program": "dft", "energy_above_hull_meV_per_atom": 25, "magnetic_order": "none"}, "notes_on_the_results": {"notes": ["The plasma frequency is 5.71 eV in the ab plane and 4.64 along c, with a root mean square of 5.38. On their own k-mesh, these sums have 0.57 states per eV and atom at the Fermi level.", "The resistivity times λ is 10.1 × 10⁻¹⁶ Ω m² in the ab plane and 16.3 along c, with a harmonic mean of 11.6."]}, "run_times": {"this_property": ["r²SCAN single point with band energies (10 atoms, 256 k-points, bands at 56 k-points): 20 s on 4 vCPUs (AMD EPYC).", "r²SCAN single point with band energies, 6 runs (10 atoms, 256 k-points): from 11 s (bands at 120 k-points) to 22 s (bands at 630 k-points) on 16 vCPUs (AMD EPYC), summing to 96 s.", "BoltzTraP2, band interpolation and Boltzmann transport, 4 runs (10 atoms, 8 bands): from 9 s (56 irreducible k-points) to 13 s (630 irreducible k-points) on 4 vCPUs (Intel Xeon), summing to 41 s.", "Together these used 30 vCPU-minutes."]}}